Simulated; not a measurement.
{"formula": "Na4Ac3NpS8", "space_group": "R-3m", "property": "Bader charges", "method": {"name": "r²SCAN+rVV10, with Bader's analysis of the density", "program": "our DFT code", "known_error": "In our tests on over 100 crystals, our DFT code's and VASP's mean charges of an element differed by 0.01 e in the median, and by about 0.3 e at most, in perchlorates, where our DFT code's match a calculation with all the electrons."}, "notes": ["A Bader charge is not an oxidation state: in a salt it's usually smaller, and in an alloy it also counts how the atoms share the space.", "Our own script averages the atoms' charges, and gives any maximum of the density on a bond between two like atoms of a non-metal or metalloid to those atoms.", "The values leave out spin–orbit coupling.", "The remaining notes are on the crystal's structure and ground state.", "A partly filled 5f shell has several states in r²SCAN, and a calculation can end in one that is up to 0.1 eV per atom above the lowest, with another gap and another ranking of the magnetic orders.", "The ground state's moments on neptunium are the spins alone, without the orbital moments that spin–orbit coupling brings. The real moments on neptunium, and their order, may be quite different, or they may vanish.", "r²SCAN puts the filled 5f levels of neptunium too high and the empty ones too low, so the real gap may be much wider than r²SCAN's.", "With spin–orbit coupling a gap in r²SCAN+rVV10 is usually too narrow, so it needn't be nearer the real one than the gap without.", "r²SCAN+rVV10 can choose the wrong magnetic order, or give one to a crystal that really has none."], "caution": "The crystal's structure or ground state is in some doubt; see the notes after the results.", "structure": {"cell": {"a": 8.569, "c": 19.736}, "sites": [["Na", "3a", 0, 0, 0], ["Na", "9e", 0.5, 0, 0], ["Ac", "9d", 0.5, 0, 0.5], ["Np", "3b", 0, 0, 0.5], ["S", "6c", 0, 0, 0.2494], ["S", "18h", 0.1607, 0.8393, 0.5802]], "relaxed_in": "r²SCAN+rVV10", "starting_structure": "a calculated one from the Alexandria database"}, "values": {"mean_charges_e": {"Na": 0.87, "Ac": 2.04, "Np": 1.9, "S": -1.43}, "mean_basin_volumes_Å3": {"Na": 9.8, "Ac": 24.4, "Np": 21.7, "S": 35.5}}, "ground_state": {"method": "r²SCAN+rVV10", "program": "our DFT code", "energy_above_hull_meV_per_atom": 14, "magnetic_order": "ferromagnetic", "kind_of_order_is_decided_in_this_method": false}, "notes_on_the_results": {"notes": ["The remaining notes are on the crystal's structure and ground state.", "The magnetic order is undecided, since the lowest states are too close to rank with confidence.", "The gap depends on the order: in r²SCAN+rVV10 and on the same k-points, another state, with opposed spins and no net moment, has a gap that is 0.07 eV wider."]}, "run_times": {"this_property": ["Our DFT code, r²SCAN+rVV10 single point with Bader charges (16 atoms, 98 k-points, spin-polarised): 46 s on 16 vCPUs (Intel Xeon)."]}}